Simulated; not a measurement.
{"material": "amorphous B₄₈C₃₇H₁₅ at 2.484 g/cm³", "nominal_atomic_percent": {"B": 48.0, "C": 37.0, "H": 15.0}, "how_its_cells_were_made": "Learned potentials (NEPs) cooled 6 melts of about 113 atoms (starting temperature 3400 to 3800 K) at 120 to 510 K/ps, at the stated density. Of several coolings of each, the amorphous one of lowest energy was annealed by the learned potential PET-MAD. The amorphous ones were 6 from NEP89. VASP, in r²SCAN+rVV10 without spin, then relaxed each glass's atoms at 0 K. Springs hindered gas molecules from forming while it was hot. The density is an input. So fast a quench leaves far more dangling bonds than a real film has, and the composition may really crystallise or unmix.", "cells": 6, "density": {"method": "It's an input.", "g_per_cm3": 2.48}, "pressure": {"method": "The static pressure at that density, in r²SCAN+rVV10 by our DFT code.", "known_error": "It was within 1.5 GPa of VASP's in 19 films. It depends on the quench, and isn't a prediction of a deposited film's stress.", "caution": "Some of these results are doubtful; see the notes after them.", "gpa": 10.8, "notes_on_the_results": {"caution": ["At this density the quenched network is strongly compressed, so the values below aren't those of a film that is free of stress."]}}, "thermal_conductivity": {"method": "Calculated by the harmonic theory of Allen and Feldman, in r²SCAN+rVV10 without spin, by our plane-wave PAW DFT code. That relaxed each cell's atoms again at its volume, to 0.003 eV/Å, and found its force constants by perturbation theory, at 500 eV and the k-point (¼, ¼, ¼). They were interpolated to 4×4×4 wavevectors, with the long-ranged forces of the Born charges. Those forces are left out in cells 1, 3 and 6, where the filled and empty levels at that k-point, which may be a defect's, lie within 0.5 eV, and the levels there are smeared by 0.05 eV. A mode's diffusivity sums its couplings to the others by the heat flux, and we gave that sum's delta function a Gaussian's standard deviation of 2.2 to 2.4 meV, which is four spacings of the lower half of the modes. The modes have Bose–Einstein statistics, and the structure is frozen at every temperature. Anharmonicity, the long free paths of sound waves, any electrons' heat and a film's interfaces are left out.", "known_error": "It failed its check, and can read far too low. For 17 films of silicon nitride, silicon and carbon at room temperature, it gave a median 0.7 of the measured value, and 0.4 to 1.0 for eight in ten. It told them apart no better than one constant does. Hydrogenated silicon came out at a third of the measured value, and a bulk diamond-like carbon at under a tenth. Three carbon films read 0.8 to 1.5 at room temperature, and 0.4 to 0.9 at 100 K.", "numerical_tests": "In tests on ten networks' cells, more k-points moved the value at 300 K by 1% or less, and the Born charges' forces by up to 3%. Twice the atoms raised silicon's by 11%. VASP's force constants, with our own sum, agreed within about 1% in one cell.", "cautions": ["Some of these results are doubtful; see the notes after them."], "at_300_k_w_per_m_k": 1.68, "its_standard_error_over_the_cells": 0.03, "by_cell_at_300_k_w_per_m_k": {"1": 1.71, "2": 1.56, "3": 1.72, "4": 1.73, "5": 1.65, "6": 1.72}, "thermal_diffusivity_at_300_k_mm2_per_s": 0.674, "by_temperature_w_per_m_k": {"100 K": 0.459, "150 K": 0.828, "200 K": 1.17, "250 K": 1.45, "300 K": 1.68, "400 K": 2.0, "500 K": 2.2, "600 K": 2.33}, "notes_on_the_results": {"cautions": ["In cells 3 and 4, halving or doubling the Gaussian changes the value at 300 K by 10 to 11%.", "In every cell, halving or doubling the Gaussian changes the value at 100 K by 26 to 32%."]}}, "minimum_thermal_conductivity": {"method": "Cahill and Pohl's formula, for comparison, with the speeds of sound from Voigt's averages of VASP's r²SCAN+rVV10 elastic constants. For those a learned potential proposed how the ions follow a strain.", "known_error": "For 17 films, the value at 300 K was a median 0.75 of the measured one, and 0.55 to 1.5 for eight in ten. It told them apart no better than one constant does.", "longitudinal_and_transverse_speeds_km_per_s": [13.0, 7.64], "at_300_k_w_per_m_k": 2.0, "at_high_temperature_w_per_m_k": 4.5}, "thermodynamics": {"method": "Our harmonic sums over the same r²SCAN+rVV10 modes of our DFT code, at constant volume.", "known_error": "They weren't checked against measurements. They leave out anharmonicity, expansion, the glass transition and the configurational entropy.", "heat_capacity_j_per_g_k": {"100 K": 0.143, "150 K": 0.338, "200 K": 0.564, "250 K": 0.791, "300 K": 1.0, "400 K": 1.36, "500 K": 1.62, "600 K": 1.81}, "vibrational_entropy_at_300_k_j_per_k_and_mole_of_atoms": 5.77, "zero_point_energy_mev_per_atom": 162.0}, "vibrations": {"method": "Our sums over the same harmonic r²SCAN+rVV10 modes and Allen–Feldman diffusivities of our DFT code, with the cells pooled. A participation ratio is 1 where all atoms share a mode's energy equally.", "known_error": "They weren't checked against measurements. In four cells of various glasses, VASP's wavenumbers agreed within about 5 cm⁻¹ (root mean square). So small a cell describes the lowest band poorly, and overstates a localised mode's participation ratio.", "columns": ["per cent of the modes", "their mean diffusivity in mm²/s", "per cent of the conductivity at 300 K", "their mean participation ratio at Γ", "per cent of the infrared intensity at Γ, by the Born charges of cells 2, 4 and 5"], "by_wavenumber_per_cm": {"0 to 200": [2.4, 2.135, 18.8, 0.27, 2.0], "200 to 400": [12.3, 0.889, 34.3, 0.43, 6.3], "400 to 600": [18.8, 0.625, 28.1, 0.45, 10.8], "600 to 800": [17.9, 0.447, 13.1, 0.44, 12.4], "800 to 1000": [16.3, 0.27, 4.4, 0.35, 18.0], "1000 to 1200": [16.4, 0.129, 1.2, 0.25, 20.5], "1200 to 1400": [9.2, 0.043, 0.1, 0.1, 16.4], "1400 to 1600": [1.4, 0.006, 0.0, 0.02, 6.6], "1600 to 1800": [0.2, 0.0, 0.0, 0.01, 0.0], "1800 to 2000": [0.2, 0.0, 0.0, 0.01, 0.2], "2000 to 2200": [0.5, 0.0, 0.0, 0.01, 0.9], "2200 to 2400": [0.3, 0.0, 0.0, 0.01, 0.8], "2400 to 2600": [0.1, 0.0, 0.0, 0.01, 0.0], "2600 to 2800": [0.7, 0.001, 0.0, 0.01, 2.6], "2800 to 3000": [0.7, 0.0, 0.0, 0.01, 0.7], "3000 to 3200": [2.3, 0.001, 0.0, 0.01, 1.4], "3200 to 3400": [0.3, 0.0, 0.0, 0.01, 0.2]}}, "dielectric_response": {"method": "Perturbation theory in r²SCAN+rVV10 by our DFT code, on a shifted 2×2×2 mesh, with the ions' part from the harmonic modes at Γ. One soft mode can dominate that part in a cell, so these are medians over cells 2, 4 and 5.", "known_error": "These weren't checked against measurements, and defect levels in a quenched cell's gap can inflate them. In 16 cells the electronic constant was a median 7% above that of a method in VASP, and the static one 11%. In cell 4, the program warned that the k-points may be too few for this response.", "electronic_dielectric_constant": 13.4, "static_dielectric_constant": 20.2, "mean_born_charges_e": {"B": 0.78, "C": -1.02, "H": 0.02}}, "run_times": ["r²SCAN+rVV10 relaxation, perturbation theory and Allen–Feldman sums in our DFT code, 3 runs (111 to 114 atoms): 292 to 322 s each on 16 vCPUs (AMD EPYC).", "r²SCAN+rVV10 relaxation, perturbation theory with a field and Allen–Feldman sums in our DFT code, 3 runs (111 to 115 atoms): 371 to 422 s each on 16 vCPUs (AMD EPYC)."]}